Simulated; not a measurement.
{"material": "amorphous Sn₄₃Ga₃₇Al₁₃Zn₇ oxide", "nominal_atomic_percent": {"Al": 4.85, "Ga": 13.81, "O": 62.69, "Sn": 16.04, "Zn": 2.61}, "how_its_cells_were_made": "The learned potential PET-MAD-S 1.6 cooled 6 melts of about 100 atoms (starting temperature 3300 to 3600 K) at 72 to 80 K/ps, with its pressure corrected to DFT's, to 45% of their starting temperature, and then to 300 K in a few ps. VASP, in r²SCAN+rVV10 without spin, then relaxed each glass's atoms and volume at 0 K. Springs kept the hot anions from pairing. So fast a quench leaves more disorder than a real glass has, and the composition may really crystallise or unmix.", "cells": 6, "density": {"method": "The volume that VASP's r²SCAN+rVV10 gave after the learned potential's quench.", "known_error": "It was 4% from the measured density (root mean square) in 45 oxide glasses and dense films.", "g_per_cm3": 5.69}, "thermal_conductivity": {"method": "Calculated by the harmonic theory of Allen and Feldman, in r²SCAN+rVV10 without spin, by our plane-wave PAW DFT code. That relaxed each cell's atoms again at its volume, to 0.003 eV/Å, and found its force constants by perturbation theory, at 500 eV and Γ. They were interpolated to 4×4×4 wavevectors, with the long-ranged forces of the Born charges. A mode's diffusivity sums its couplings to the others by the heat flux, and we gave that sum's delta function a Gaussian's standard deviation of 1.1 to 1.2 meV, which is four spacings of the lower half of the modes. The modes have Bose–Einstein statistics, and the structure is frozen at every temperature. Anharmonicity, the long free paths of sound waves, any electrons' heat and a film's interfaces are left out.", "known_error": "It usually reads low, and it failed its check on films. For about 55 bulk oxide glasses at room temperature, it gave a median 0.8 of the measured value, and 0.65 to 1.1 for eight in ten. About a quarter of those were measured as diffusivities, which we multiplied by our own heat capacities. For 19 oxide and nitride films the median was 0.8 too, but that range was 0.5 to 1.6, and it predicted the changes between one laboratory's films no better than assuming none. In–Zn and In–Ga–Zn oxides read 0.45 to 0.75, and no oxide of Hf or Zr could be checked. Other temperatures are nearly unchecked, and the cold values can be much lower still, as Si₃N₄'s was at 100 K.", "numerical_tests": "In tests on three to fourteen oxide cells each, other k-points, a higher cutoff or HSE06 moved the value at 300 K by under 2%. Twice the atoms moved Al₂O₃'s by 2%, and SiO₂'s by −1 ± 8%. VASP's force constants, with our own sum, agreed within 3% in two cells.", "at_300_k_w_per_m_k": 0.822, "its_standard_error_over_the_cells": 0.02, "by_cell_at_300_k_w_per_m_k": {"1": 0.779, "2": 0.825, "3": 0.896, "4": 0.803, "5": 0.772, "6": 0.856}, "thermal_diffusivity_at_300_k_mm2_per_s": 0.328, "by_temperature_w_per_m_k": {"100 K": 0.435, "150 K": 0.588, "200 K": 0.694, "250 K": 0.769, "300 K": 0.822, "400 K": 0.888, "500 K": 0.925, "600 K": 0.947}}, "minimum_thermal_conductivity": {"method": "Cahill and Pohl's formula, for comparison, with the speeds of sound from Voigt's averages of VASP's r²SCAN+rVV10 elastic constants. For those a learned potential proposed how the ions follow a strain.", "known_error": "For about 75 oxides and nitrides, the value at 300 K was a median 1.0 times the measured one, and 0.7 to 1.6 for eight in ten. Such cells' Young's moduli average about a fifth under the measured ones, so the speeds are probably a tenth low.", "longitudinal_and_transverse_speeds_km_per_s": [5.44, 2.9], "at_300_k_w_per_m_k": 1.0, "at_high_temperature_w_per_m_k": 1.2}, "thermodynamics": {"method": "Our harmonic sums over the same r²SCAN+rVV10 modes of our DFT code, at constant volume.", "known_error": "They weren't checked against measurements. They leave out anharmonicity, expansion, the glass transition and the configurational entropy.", "heat_capacity_j_per_g_k": {"100 K": 0.177, "150 K": 0.269, "200 K": 0.342, "250 K": 0.399, "300 K": 0.441, "400 K": 0.496, "500 K": 0.527, "600 K": 0.547}, "vibrational_entropy_at_300_k_j_per_k_and_mole_of_atoms": 18.7, "zero_point_energy_mev_per_atom": 71.9}, "vibrations": {"method": "Our sums over the same harmonic r²SCAN+rVV10 modes and Allen–Feldman diffusivities of our DFT code, with the cells pooled. A participation ratio is 1 where all atoms share a mode's energy equally.", "known_error": "They weren't checked against measurements. In four cells of various glasses, VASP's wavenumbers agreed within about 5 cm⁻¹ (root mean square). So small a cell describes the lowest band poorly, and overstates a localised mode's participation ratio.", "columns": ["per cent of the modes", "their mean diffusivity in mm²/s", "per cent of the conductivity at 300 K", "their mean participation ratio at Γ", "per cent of the infrared intensity at Γ, by the Born charges of every cell"], "by_wavenumber_per_cm": {"0 to 50": [1.0, 1.228, 5.2, 0.18, 0.1], "50 to 100": [6.2, 0.559, 14.2, 0.26, 0.7], "100 to 150": [9.5, 0.447, 17.1, 0.31, 1.9], "150 to 200": [9.5, 0.398, 14.7, 0.37, 3.1], "200 to 250": [8.9, 0.343, 11.5, 0.4, 5.1], "250 to 300": [8.2, 0.291, 8.6, 0.41, 7.2], "300 to 350": [6.7, 0.237, 5.4, 0.37, 7.2], "350 to 400": [6.0, 0.205, 3.9, 0.32, 6.9], "400 to 450": [5.6, 0.21, 3.5, 0.28, 9.7], "450 to 500": [5.7, 0.219, 3.4, 0.27, 10.5], "500 to 550": [5.6, 0.235, 3.3, 0.26, 10.0], "550 to 600": [5.7, 0.232, 3.0, 0.25, 11.5], "600 to 650": [5.2, 0.21, 2.3, 0.23, 8.2], "650 to 700": [4.6, 0.2, 1.7, 0.19, 6.2], "700 to 750": [4.3, 0.172, 1.2, 0.15, 4.2], "750 to 800": [3.7, 0.107, 0.6, 0.11, 3.2], "800 to 850": [2.1, 0.082, 0.2, 0.06, 2.1], "850 to 900": [1.1, 0.045, 0.1, 0.04, 1.5], "900 to 950": [0.3, 0.05, 0.0, 0.03, 0.7]}}, "dielectric_response": {"method": "Perturbation theory in r²SCAN+rVV10 by our DFT code, on a shifted 2×2×2 mesh, with the ions' part from the harmonic modes at Γ. One soft mode can dominate that part in a cell, so these are medians over every cell.", "known_error": "These weren't themselves checked against measurements. In 356 oxide cells both constants were a median 2% above those of a method in VASP, whose static constant erred by about 25% against measured oxides. That one was 1.6 to 1.8 times too high for five of nine films with much La or Zr, and only 0.4 to 0.6 of the four highest measured constants, those of Nb₂O₅, SrTa₂O₆, LaLuO₃ and a bismuth borate.", "electronic_dielectric_constant": 3.84, "static_dielectric_constant": 12.5, "mean_born_charges_e": {"Al": 2.85, "Ga": 3.02, "O": -2.01, "Sn": 4.02, "Zn": 2.22}}, "run_times": ["r²SCAN+rVV10 relaxation, perturbation theory with a field and Allen–Feldman sums in our DFT code, 6 runs (97 to 104 atoms): 462 to 633 s each on 16 vCPUs (AMD EPYC)."]}